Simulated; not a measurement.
{"material": "amorphous SiO₂/largely crystalline HfO₂ with an oxide layer of 75% Nb and 25% Te", "family": "dipole layers between amorphous silica and largely crystalline hafnia", "design": {"dopant": "Te", "codopant": "Nb", "share": 75}, "added_cations_1e14_per_cm2": {"Nb": 5.44, "Te": 1.81}, "method": "Learned potentials made this structure. NEP89 quenched the two films, and PET-MAD relaxed them, and then, with every mass set to 25 u, melted the middle of the stack at 5000 K, held it at 3200 K for 4.5 ps, cooled it to 1400 K in 9 ps and then to 100 K, and relaxed it. r²SCAN at 500 eV (PAW, Γ point, dipole correction) then relaxed it for up to 12 steps, towards 0.12 eV/Å. Atoms tagged 0 stayed where the potentials put them, and those tagged 2 moved as one body. The undoped stacks' and crystalline oxides' values were calculated beforehand in the DFT code, with the same PAW files. A threshold shift is the vacuum step of a blank, which is the same stack with a layer of HfO₂, less this stack's.", "check_against_measurements": "This method missed its check: for six elements, differences between mean shifts were 0.32 V off, where 0.25 was allowed and predicting no change gives 0.44. That supports a large change's direction, and not its size. The other quantities are unchecked. No measured shift was compared for Nb. No measured shift was compared for Te.", "limits": "There is no silicon channel, gate metal or fixed charge, and the layer was put at the interface by hand. The potentials have no explicit long-range electrostatics. PET-MAD's energies favour large dipoles more than r²SCAN's do, so it probably exaggerates differences between layers. The slab's free faces can set its gap. The melt's height is fixed by an assumed volume for each oxide, which the added thickness mostly repeats.", "note": "This is one small glass. Its step scatters from glass to glass by 0.6 to 1.2 V, depending on the layer, so only the mean of many is a prediction. A state's shares are as the DFT code divides it among the atoms, and another division would give other shares.", "zero_of_the_shifts": "The blank only adds HfO₂ to HfO₂, which should shift nothing, yet its vacuum step lies 0.26 ± 0.05 V from that of the stack with no layer, for an unknown cause. So the zero of these shifts is unsure by about that much, and those from the blank were mostly more negative than the measured ones.", "threshold_shift_of_all_cells_V": {"mean": -0.487, "standard_error": 0.064, "cells": 126, "mean_from_the_stack_with_no_layer": -0.21}, "r2SCAN": {"vacuum_step_hafnia_less_silica_eV": -0.881, "slab_gap_eV": 2.809, "highest_filled_state_shares": {"O": 0.94, "Si": 0.0, "Hf": 0.06, "Nb": 0.0, "Te": 0.0}, "lowest_empty_state_shares": {"O": 0.29, "Si": 0.01, "Hf": 0.0, "Nb": 0.67, "Te": 0.02}, "threshold_shift_V": -0.909, "largest_force_left_eV_per_angstrom": 0.089, "dopants": {"Nb": {"effective_coordination_number": 4.61, "oxygen_bond_angstrom": 1.915, "share_of_its_oxygens_on_Si": 0.38, "share_of_its_oxygens_on_Hf": 0.42}, "Te": {"effective_coordination_number": 3.44, "oxygen_bond_angstrom": 1.918, "share_of_its_oxygens_on_Si": 0.14, "share_of_its_oxygens_on_Hf": 0.57}}, "Si_O_Si_bridges": 42, "oxygens_on_one_Si": 12, "O_O_bonds": 0}, "structure_from_the_learned_potentials": {"cell_angstrom": [10.5, 10.5, 30.0], "elements": "O O Si O Si O Si O O O O Si O Si O O Si O O O O O O Si O O O O Si O O O Si Si Si O O Si O O Si O Si O O Si Si O O Si O Si Si O Si Si O O O O O O O O O O O Si O O Si Si Hf O O Hf O Hf Hf O O O O O O Hf O Hf O O O O O Hf Hf O Hf Hf O O Hf Hf O O Hf Hf Hf O O Hf O Hf O O O O O O Hf Hf O O O Hf O Hf O O O O O O O O O O O O Hf O O O Hf Hf O O O O Nb O O O O Te O O Te O O O O O Nb Nb O O Nb Nb Nb O O", "tags": "111000110001001010101111110011110111101001001100010100001011100110110101222222112212222211212222122111211211212111222212121211211121111121121121111111111111111111111111111", "positions_angstrom": [[6.932, 2.833, 10.545], [3.303, 5.089, 10.157], [0.97, 7.113, 11.387], [10.055, 2.446, 9.048], [4.059, 4.326, 6.098], [10.076, 6.903, 7.89], [4.475, 5.706, 11.054], [7.816, 1.23, 12.432], [9.13, 8.247, 6.012], [6.52, 6.773, 7.853], [8.006, 0.011, 5.944], [4.28, 8.702, 10.688], [5.602, 4.932, 6.033], [1.937, 6.441, 5.791], [1.334, 7.384, 9.838], [5.473, 0.71, 6.681], [7.074, 3.434, 15.733], [7.048, 4.171, 8.085], [7.73, 6.525, 12.572], [9.766, 10.467, 7.797], [8.9, 0.339, 10.215], [5.633, 8.36, 9.939], [3.303, 9.398, 9.566], [2.886, 0.461, 9.358], [4.812, 3.179, 9.209], [9.917, 7.328, 11.582], [3.003, 5.303, 5.252], [2.064, 6.485, 7.416], [8.82, 0.125, 11.802], [6.783, 3.66, 12.981], [1.969, 3.233, 9.154], [4.538, 4.989, 12.51], [3.913, 1.186, 6.525], [8.362, 7.653, 11.533], [6.242, 3.872, 9.505], [4.399, 9.74, 11.923], [1.707, 8.097, 12.434], [9.46, 9.825, 6.307], [5.88, 5.299, 10.301], [7.665, 1.368, 8.138], [1.809, 9.397, 6.048], [7.977, 7.574, 9.95], [6.841, 5.403, 7.03], [6.835, 9.361, 8.057], [8.16, 9.162, 12.098], [0.912, 2.314, 9.912], [6.793, 7.977, 8.912], [0.389, 10.054, 5.523], [3.007, 0.001, 5.815], [3.958, 0.809, 12.006], [3.948, 2.685, 5.806], [3.388, 3.938, 9.04], [1.074, 7.456, 8.251], [0.328, 6.162, 5.486], [9.141, 1.09, 8.813], [9.542, 6.713, 6.364], [0.38, 2.083, 14.111], [3.537, 4.511, 7.579], [3.722, 1.27, 10.482], [5.205, 1.714, 12.487], [1.206, 5.556, 11.864], [3.166, 1.264, 7.97], [1.465, 8.93, 7.611], [0.845, 2.759, 11.462], [3.972, 7.225, 11.29], [2.218, 7.992, 5.286], [9.494, 9.043, 16.482], [6.67, 2.318, 12.081], [8.254, 5.712, 6.25], [1.34, 0.742, 9.759], [6.946, 0.243, 7.187], [1.023, 0.754, 13.353], [9.878, 8.944, 24.31], [2.874, 2.446, 22.741], [8.123, 4.85, 24.737], [8.127, 1.036, 23.222], [9.872, 2.449, 22.738], [4.625, 1.036, 23.225], [5.252, 2.398, 17.742], [8.142, 0.947, 21.13], [2.874, 7.694, 22.725], [1.126, 10.088, 24.742], [1.878, 9.42, 19.394], [8.129, 10.093, 24.743], [9.876, 5.167, 22.922], [6.377, 8.945, 24.314], [6.375, 10.421, 22.933], [1.128, 6.282, 23.205], [8.401, 3.085, 14.876], [5.896, 6.294, 19.108], [4.623, 10.092, 24.748], [8.475, 5.71, 18.095], [9.881, 7.695, 22.722], [2.876, 3.7, 24.323], [6.375, 3.703, 24.318], [8.124, 2.407, 24.694], [4.086, 5.03, 19.386], [9.874, 3.701, 24.32], [9.877, 10.421, 22.926], [2.952, 6.589, 18.902], [3.262, 0.344, 20.005], [7.659, 9.88, 17.678], [4.627, 2.405, 24.698], [4.437, 6.418, 21.077], [6.406, 5.828, 17.259], [1.126, 1.035, 23.22], [9.916, 0.387, 20.426], [1.164, 6.587, 21.115], [1.126, 7.646, 24.681], [9.855, 7.091, 20.363], [1.126, 4.844, 24.738], [0.883, 3.378, 20.754], [3.071, 6.536, 14.31], [2.486, 3.854, 19.881], [6.376, 5.168, 22.917], [8.129, 7.652, 24.676], [6.371, 2.447, 22.738], [2.878, 5.165, 22.924], [2.791, 7.701, 20.452], [8.127, 6.285, 23.203], [5.756, 2.506, 15.746], [4.627, 4.849, 24.739], [8.002, 6.688, 21.04], [2.876, 8.943, 24.313], [1.321, 1.174, 21.014], [6.232, 7.698, 20.515], [1.122, 2.402, 24.695], [7.489, 7.699, 16.967], [7.217, 3.665, 17.389], [0.709, 0.832, 16.723], [6.378, 7.698, 22.724], [3.728, 1.199, 18.336], [10.194, 4.885, 19.924], [5.745, 9.904, 16.84], [3.944, 9.018, 14.556], [10.099, 8.974, 20.622], [4.63, 7.651, 24.676], [4.726, 1.1, 21.134], [6.478, 2.016, 20.557], [2.876, 10.419, 22.929], [7.774, 3.535, 20.094], [5.226, 3.286, 19.625], [4.626, 6.284, 23.203], [0.731, 9.518, 17.598], [9.533, 10.421, 18.571], [9.927, 3.335, 17.131], [1.215, 10.029, 14.387], [4.689, 4.496, 17.487], [4.372, 8.774, 16.309], [6.651, 1.196, 18.672], [10.176, 2.414, 19.556], [4.346, 9.05, 20.304], [10.381, 7.551, 18.304], [9.343, 7.116, 16.692], [10.34, 0.243, 12.356], [6.922, 5.046, 15.277], [3.862, 4.887, 14.276], [2.296, 3.933, 13.817], [10.029, 5.015, 14.162], [2.532, 8.937, 16.768], [7.189, 8.967, 19.402], [2.55, 1.004, 12.798], [2.017, 8.29, 14.324], [8.224, 4.837, 13.404], [8.411, 0.932, 16.371], [9.206, 4.094, 12.048], [0.594, 4.091, 12.847], [9.877, 1.908, 15.955], [8.965, 3.922, 18.785], [0.788, 7.475, 15.296], [4.976, 7.046, 16.44]]}, "structure_after_r2SCAN": {"cell_angstrom": [10.5, 10.5, 30.0], "elements": "O O Si O Si O Si O O O O Si O Si O O Si O O O O O O Si O O O O Si O O O Si Si Si O O Si O O Si O Si O O Si Si O O Si O Si Si O Si Si O O O O O O O O O O O Si O O Si Si Hf O O Hf O Hf Hf O O O O O O Hf O Hf O O O O O Hf Hf O Hf Hf O O Hf Hf O O Hf Hf Hf O O Hf O Hf O O O O O O Hf Hf O O O Hf O Hf O O O O O O O O O O O O Hf O O O Hf Hf O O O O Nb O O O O Te O O Te O O O O O Nb Nb O O Nb Nb Nb O O", "tags": "111000110001001010101111110011110111101001001100010100001011100110110101222222112212222211212222122111211211212111222212121211211121111121121121111111111111111111111111111", "positions_angstrom": [[6.969, 2.925, 10.59], [3.317, 5.211, 10.075], [1.01, 7.197, 11.39], [10.055, 2.446, 9.048], [4.059, 4.326, 6.098], [10.076, 6.903, 7.89], [4.487, 5.74, 11.03], [7.899, 1.337, 12.463], [9.13, 8.247, 6.012], [6.52, 6.773, 7.853], [8.006, 0.011, 5.944], [4.299, 8.737, 10.71], [5.602, 4.932, 6.033], [1.937, 6.441, 5.791], [1.344, 7.434, 9.829], [5.473, 0.71, 6.681], [7.336, 3.774, 15.894], [7.048, 4.171, 8.085], [7.738, 6.626, 12.551], [9.766, 10.467, 7.797], [8.933, 0.372, 10.233], [5.635, 8.394, 9.93], [3.304, 9.427, 9.602], [2.915, 0.496, 9.386], [4.823, 3.236, 9.256], [9.95, 7.387, 11.588], [3.003, 5.303, 5.252], [2.064, 6.485, 7.416], [8.881, 0.214, 11.831], [6.858, 3.758, 13.065], [1.988, 3.264, 9.164], [4.474, 4.874, 12.409], [3.913, 1.186, 6.525], [8.402, 7.742, 11.531], [6.26, 3.924, 9.527], [4.401, 9.78, 11.958], [1.767, 8.185, 12.407], [9.46, 9.825, 6.307], [5.908, 5.367, 10.288], [7.665, 1.368, 8.138], [1.809, 9.397, 6.048], [7.995, 7.638, 9.953], [6.841, 5.403, 7.03], [6.835, 9.361, 8.057], [8.227, 9.247, 12.122], [0.915, 2.367, 9.929], [6.793, 7.977, 8.912], [0.389, 10.054, 5.523], [3.007, 0.001, 5.815], [4.036, 0.881, 12.0], [3.948, 2.685, 5.806], [3.398, 3.984, 9.05], [1.074, 7.456, 8.251], [0.328, 6.162, 5.486], [9.141, 1.09, 8.813], [9.542, 6.713, 6.364], [0.513, 2.239, 14.102], [3.537, 4.511, 7.579], [3.825, 1.287, 10.459], [5.292, 1.766, 12.497], [1.283, 5.638, 11.827], [3.166, 1.264, 7.97], [1.465, 8.93, 7.611], [0.876, 2.873, 11.462], [4.034, 7.259, 11.331], [2.218, 7.992, 5.286], [9.96, 9.414, 16.632], [6.746, 2.428, 12.139], [8.254, 5.712, 6.25], [1.385, 0.802, 9.823], [6.946, 0.243, 7.187], [1.112, 0.881, 13.347], [10.302, 9.447, 24.487], [3.298, 2.95, 22.918], [8.547, 5.354, 24.914], [8.551, 1.539, 23.399], [10.296, 2.952, 22.915], [5.049, 1.539, 23.402], [5.561, 2.831, 17.962], [8.576, 1.446, 21.296], [3.299, 8.197, 22.902], [1.55, 10.591, 24.919], [2.113, 9.896, 19.765], [8.553, 10.596, 24.92], [10.3, 5.67, 23.099], [6.801, 9.448, 24.491], [6.799, 10.924, 23.11], [1.552, 6.785, 23.382], [8.602, 3.378, 14.971], [6.313, 6.71, 19.24], [5.047, 10.595, 24.924], [8.857, 6.114, 18.157], [10.305, 8.198, 22.899], [3.301, 4.203, 24.5], [6.8, 4.206, 24.495], [8.548, 2.91, 24.871], [4.484, 5.492, 19.575], [10.298, 4.204, 24.497], [10.302, 10.924, 23.103], [3.355, 7.054, 19.088], [3.623, 0.79, 20.252], [7.979, 10.32, 17.849], [5.051, 2.908, 24.875], [4.863, 6.89, 21.246], [6.736, 6.255, 17.368], [1.55, 1.538, 23.397], [10.325, 0.807, 20.609], [1.547, 7.085, 21.287], [1.55, 8.149, 24.858], [10.232, 7.516, 20.529], [1.55, 5.348, 24.915], [1.235, 3.845, 20.905], [3.541, 6.801, 14.094], [2.861, 4.358, 20.106], [6.8, 5.671, 23.094], [8.553, 8.155, 24.853], [6.795, 2.95, 22.915], [3.302, 5.668, 23.101], [3.18, 8.175, 20.624], [8.551, 6.788, 23.38], [6.02, 2.851, 15.967], [5.052, 5.352, 24.916], [8.389, 7.104, 21.207], [3.3, 9.446, 24.49], [1.703, 1.676, 21.205], [6.638, 8.095, 20.683], [1.546, 2.905, 24.872], [7.891, 8.105, 17.07], [7.57, 4.059, 17.52], [1.039, 1.197, 16.759], [6.802, 8.201, 22.901], [4.036, 1.681, 18.592], [10.556, 5.328, 20.026], [6.111, 10.306, 16.944], [4.056, 9.365, 14.756], [10.18, 9.406, 20.763], [5.054, 8.154, 24.853], [5.119, 1.572, 21.315], [6.876, 2.457, 20.73], [3.3, 10.922, 23.106], [8.174, 3.953, 20.174], [5.622, 3.747, 19.832], [5.05, 6.787, 23.38], [1.077, 9.964, 17.817], [9.913, 10.885, 18.725], [10.25, 3.7, 17.168], [1.366, 10.158, 14.367], [5.041, 4.927, 17.681], [4.669, 9.218, 16.513], [6.993, 1.606, 18.846], [10.586, 2.862, 19.652], [4.709, 9.524, 20.465], [10.742, 7.961, 18.487], [9.732, 7.506, 16.864], [10.396, 0.362, 12.388], [7.126, 5.352, 15.355], [3.973, 5.038, 14.226], [2.293, 4.232, 13.968], [10.118, 5.279, 14.104], [3.042, 9.551, 17.319], [7.511, 9.382, 19.529], [2.627, 1.159, 12.763], [2.362, 8.499, 14.244], [8.291, 4.994, 13.451], [8.73, 1.294, 16.504], [9.26, 4.152, 12.122], [0.645, 4.225, 12.853], [10.185, 2.242, 16.025], [9.362, 4.314, 18.867], [1.493, 7.755, 15.56], [5.285, 7.494, 16.646]]}, "run_times": ["melt and quench of 2 cells with the learned potential PET-MAD, 64 runs (171 atoms): 3,088 to 7,959 s each on 4 vCPUs (AMD EPYC, Intel Xeon).", "r²SCAN relaxation, 128 runs (171 atoms): 127 to 1,144 s each on 16 vCPUs (AMD EPYC, Intel Xeon).", "HSE06 single point, 4 runs (171 atoms): 452 to 833 s each on 16 vCPUs (AMD EPYC, Intel Xeon)."]}